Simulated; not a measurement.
{"formula": "FeInTeO6", "space_group": "P4_2nm", "property": "orbital make-up of the electronic states", "method": {"name": "r²SCAN+U (U = 2.5 eV on Fe), with Löwdin's projections of the states", "program": "our DFT code", "known_error": "In our tests on eleven compounds of Cr to Ni, VASP's U, which acts on other orbitals than our DFT code's, gave the d states 1 to 9 points more of the valence edge, in one made the lowest empty state another band's, and moved the d states' centre up by up to 0.4 eV and the anion's p down by up to 0.6 in the five where those were compared, while another choice of orbitals often changes a share by 10 to 60% of itself."}, "notes": ["Our DFT code projects the states on free atoms' orbitals, made orthogonal by Löwdin's method, and our own script averages over energy, so counts and shares are approximate.", "A shell's centre is the mean energy of the middle 80% of its filled states, over all its element's atoms, and its marks are the means around their 10% and 90% points. Its count includes its share of the bonds, so a formally empty shell has one too.", "What a shell has below the lowest energy that is counted, as in the 2s bands of N, O and F, is left out, so its count can be short.", "Energies are from the valence-band top, and states are counted down to −12 eV, or −17 for In 5s and Te 5s. A shell may have gaps between its marks, so its centre is a mean and needn't be a level. Weight in a distant band can pull a mark far out, and the centre too.", "The U lowers the filled states of the shell that it acts on and raises the empty ones, so these figures depend on its size.", "The shares of the highest filled and the lowest empty state are means over any states that are degenerate with them. Those within 0.3 eV can differ, since a flatter band nearby can outweigh that state.", "The rest of the states lies in shells that aren't named, such as most elements' outer s, or in no orbital, as between the atoms. Most metals' empty p shells aren't projected on, so their neighbours' counts and shares take in part of that weight.", "These states are calculated without spin–orbit coupling, which would split In 5p and Te 5p.", "The remaining notes are on the crystal's structure and ground state.", "In our tests on oxides, the gap in r²SCAN with a U missed measured ones by 0.5 eV on average, and was about as often too wide as too narrow.", "r²SCAN+U can choose the wrong magnetic order, or give one to a crystal that really has none."], "structure": {"cell": {"a": 4.716, "c": 9.378}, "sites": [["Fe", "2a", 0, 0, 0], ["In", "2a", 0, 0, 0.3302], ["Te", "2a", 0, 0, 0.6645], ["O", "4c", 0.182, 0.182, 0.8249], ["O", "4c", 0.1966, 0.1966, 0.5135], ["O", "4c", 0.2101, 0.2101, 0.1571]], "relaxed_in": "r²SCAN+U (U = 2.5 eV on Fe)", "starting_structure": "a calculated one from the Alexandria database"}, "values": {"filled_shells": {"Fe 3d": {"electrons_per_atom": 5.6, "centre_eV": -5.88, "lower_mark_eV": -7.2, "upper_mark_eV": -2.0}, "In 5s": {"electrons_per_atom": 0.5, "centre_eV": -5.47, "lower_mark_eV": -7.9, "upper_mark_eV": -3.3}, "In 5p": {"electrons_per_atom": 0.7, "centre_eV": -3.85, "lower_mark_eV": -6.8, "upper_mark_eV": -1.9}, "Te 5s": {"electrons_per_atom": 0.7, "centre_eV": -9.8, "lower_mark_eV": -10.9, "upper_mark_eV": -8.1}, "Te 5p": {"electrons_per_atom": 1.2, "centre_eV": -5.59, "lower_mark_eV": -7.0, "upper_mark_eV": -3.4}, "O 2p": {"electrons_per_atom": 5.0, "centre_eV": -2.66, "lower_mark_eV": -6.1, "upper_mark_eV": -0.7}}, "shares_within_0.3_eV_of_the_valence_band_top_percent": {"O 2p": 95, "Fe 3d": 3, "the rest": 2}, "shares_within_0.3_eV_of_the_conduction_band_bottom_percent": {"Fe 3d": 82, "O 2p": 9, "Te 5s": 4, "In 5s": 1, "the rest": 3}, "shares_of_the_highest_filled_state_percent": {"O 2p": 100}, "shares_of_the_lowest_empty_state_percent": {"Te 5s": 23, "O 2p": 20, "In 5s": 18, "Fe 3d": 1, "the rest": 38}}, "ground_state": {"method": "r²SCAN+U", "program": "our DFT code", "energy_above_hull_meV_per_atom": 25, "magnetic_order": "antiferromagnetic"}, "run_times": {"this_property": ["Our DFT code, r²SCAN+U single point with density of states (36 atoms, 54 k-points, 432-point k-mesh for the density of states, spin-polarised): 6.6 min on 16 vCPUs (AMD EPYC)."]}}